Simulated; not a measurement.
{"film": "amorphous In–Ga oxide (In:Ga = 1:5)", "defect": "one H in an oxygen vacancy", "series": "Single H atoms in oxygen vacancies in amorphous In–Ga oxide (In:Ga = 1:5), from site to site", "method": "Plane-wave PAW DFT in our DFT code, at the one k-point (¼, ¼, ¼) and at the film's own fixed lattice. r²SCAN found the structures, with the middle of a smooth cutoff at 330 eV in the searches and then at 540 eV. HSE06, DD-PBE0 and HISS are single points at those structures, at 510 eV. DD-PBE0 has 1/ε∞ = 0.298 of exact exchange, by the film's calculated ε∞, and HISS is a double range-separated hybrid. An even number of electrons was relaxed without spin, and then tested for a lower magnetic state in r²SCAN, but in the hybrids only at saddles with a narrow gap. \"HSE06, relaxed\" is no single point, but has each structure converged again in HSE06. At each charge DFT relaxed starting structures about the site, and for a full shell that stayed there a learned potential proposed more. The lowest form at the site was taken, which needn't be the lowest in the cell. Where hops were searched, it then settled, step by step, into any lower minimum that it reaches with its electrons kept, either over less than 0.2 eV or, if that minimum is no hop away, by a way no higher than its lowest hop. Values are for the settled form unless they say otherwise. Only forms with the H on metal were searched, and a hydroxyl beside trapped electrons may lie lower. Further electrons count as the defect's if a metal within 4.2 Å of the H has a good share of them, so their trap may be a new bond beside it. Some starts at −1 moved metals or an O by 1 to 3 Å to make room for one, and how fast such a form arises is unknown. The learned potential followed up only the first round of those starts, and only where that gave a new or lower form. A formation energy has the Fermi level at the conduction edge, counts O from ½O₂ and H from ½H₂ at rest, and has Kumagai and Oba's correction for a charge's images. A level (q/q′) is the Fermi level at which those charges tie. Levels are counted from the same method's conduction edge in the perfect cell, with its atoms at rest, so a negative one is in the gap and a positive one in the band. That edge is at Γ, from a 2×2×2 mesh. Electrons that spread over more than a quarter of the atoms are the band's, and give no value. Atoms' shares and charges, lengths and harmonic wavenumbers are r²SCAN's. A free energy adds the ideal gas and three modes for each atom that comes or goes, and no other change in the film's vibrations or edges. To see whether the glass itself had relaxed, each full shell's form was undone, with any missing O put back in the best of up to 25 holes. A form one hop away wasn't, and may include such a gain. It's the end of one of the lowest few hops, and others may end lower. In, Ga and Zn count as bonded to O within 2.65, 2.35 and 2.5 Å, and to H within 2.45, 2.2 and 2.25. A bond to O is broken or made if it passes that by 0.15 Å on both sides. Coordinates are in Å from the O, the vacant site, the H or the middle of two H.", "film's_making": "The film is modelled by 8 cubic, periodic and stoichiometric cells of 180 atoms, with no surface and no hydrogen of their own. A learned potential cooled each from a melt, at 10 K/ps from 1,900 to 700 K, at no pressure. r²SCAN relaxed the cells to zero pressure, though a cube keeps a shear stress of about 1 GPa, and aged them: it put a vacancy (neutral, and +2) or a proton at each O, or a hydride beside each metal atom, relaxed, undid that and relaxed again, and kept any form that was over 0.04 eV lower with no O–O or metal–metal bond. A wider search can still find lower ones. A sputtered or ALD film isn't made so, and its structure may differ.", "known_errors": "At 34 sites r²SCAN's search was repeated with twice the effort and another seed. Of their 60 forms, 49 kept their energy within 0.05 eV. Seven came out lower, by up to 0.4 eV (about 30% of r²SCAN's gap), and four higher, by up to 0.75. Forms in five compositions were relaxed again in cells eight times as large, in r²SCAN at the lower cutoff and with no new search. Some bare vacancies then gave their electrons to the band, and fell by 0.4 to 1.5 eV (30% of r²SCAN's gap or more), so the small cell can hold forms that a film wouldn't. They were all three neutral ones whose filled level lay within 0.3 eV of the conduction edge, three of 13 from there to 0.7, and seven of nine at +1 within 0.6, but none of 13 deeper forms. With electrons kept at the defect, 39 levels moved by 0.05 eV (root mean square; 4% of that gap), and 81 formation energies by 0.06, but 20 others, in which more than five atoms move over 0.5 Å, by 0.18 (15%). At the same structures, 16 r²SCAN levels differed in VASP by 0.04 eV, and 40 formation energies by 0.07 (root mean squares; 3 and 5% of the gap). From each method's conduction edge, 29 levels lay on average 0.57 eV higher in r²SCAN than in the RPA with G₀W₀'s edge, and 0.40 higher in HSE06 (19 and 14% of G₀W₀'s gap). DD-PBE0's and HISS's differed from the RPA's by 2 and 5% of it (root mean squares), though their gaps are 17% wider. Those tests were made before starts that rearrange the film were added at −1. With about twice the starts, that form's energy then stayed within 0.05 eV at 11 of 16 sites, fell at two, by up to 0.7 eV (about half of r²SCAN's gap), and rose at three, by up to 0.5. In cells eight times as large, 20 forms with two electrons trapped beside one H were relaxed again too. Five of the nine whose filled level lay over r²SCAN's conduction edge or within 0.3 eV of it gave them to the band, but none of 11 deeper ones. With their electrons kept, their levels moved by 0.05 eV (root mean square; 3% of r²SCAN's gap). ", "lab_check": "We found no measured thermodynamic level or formation energy of this defect in an amorphous film, so those and their trends with composition are unchecked. In crystalline ZnO, r²SCAN makes H on an O site a shallow donor, as is observed. Five of hydrogen's harmonic wavenumbers in crystalline ZnO and In₂O₃ were 5.3% from measured ones in r²SCAN (root mean square, with the stretches' anharmonicity taken out), which just misses our bar of 5%. This defect's two were 8% low and 5% high. HSE06's gap of amorphous InGaZnO₄ is 21% under measured ones, and DD-PBE0's and HISS's are 8 to 9% over.", "cell": {"atoms": "In12 Ga60 O108", "side_Å": 12.97, "film's_density_g/cm³": 5.5}, "site": "cell 1, site 81 (InGa3), an O that was chosen at random, apart from its cell's others", "that_O_in_the_perfect_film": {"its_metals_(and_how_many_O_each_has)": "Ga at 1.91 Å (4 O), Ga at 2.06 Å (5 O), Ga at 2.07 Å (5 O), In at 2.33 Å (6 O)", "Bader_charge_e": -1.33, "electron's_potential_energy_over_the_mean_at_O_eV": -0.27, "atoms_within_3.5_Å_xyz": "O 0.00 0.00 0.00; Ga -1.52 -1.14 0.08; Ga 0.45 1.36 1.49; Ga 0.37 1.29 -1.58; In 1.61 -1.55 -0.66; O 0.69 2.48 -0.08; O 1.94 0.30 -1.77; O -0.44 -2.62 -0.24; O -1.30 1.90 1.68; O -0.83 0.41 -2.79; O 0.73 0.19 2.90; O -2.18 -1.00 1.83; O -2.65 -0.76 -1.35; O 1.94 -2.52 1.14"}, "cell's_gap_eV": {"r²SCAN": 2.09, "HSE06": 3.2, "DD-PBE0": 4.38, "HISS": 4.18, "HSE06, relaxed": 3.23}, "calculated_static_permittivity_in_the_correction": 11.8, "charges": [{"charge": "+1", "starting_structures": "28", "hydrogen_is": "H on metal", "hydrogen": [{"nearest_O_Å": 2.535, "its_metals": "Ga at 1.69 Å (4 O), In at 1.98 Å (5 O)", "Bader_charge_e": -0.47}], "from_the_chosen_site_Å": 1.0, "film's_change": {"furthest_move": "Ga by 1.01 Å", "move_over_0.5_Å": "1 Ga", "bonds_broken": "1 In–O and 1 Ga–O", "bonds_made": "1 Ga–O"}, "atoms_within_3.5_Å_xyz": "H 0.00 0.00 0.00; Ga -0.28 1.33 1.00; In 0.75 -1.47 -1.11; O 0.98 0.37 -2.31; O -0.21 2.48 -0.67; O -0.11 0.28 2.57; Ga -0.44 1.54 -2.29; O 1.13 -2.52 0.63; O -1.37 -2.42 -0.74; O -2.10 1.73 1.01; O 2.65 -0.39 1.37; O 1.09 2.53 1.79; Ga -1.29 -1.10 2.97", "H's_wavenumbers_cm⁻¹": [1601, 855, 564], "formation_energy_eV": {"r²SCAN": 3.44, "HSE06": 3.48, "DD-PBE0": 4.0, "HISS": 4.04, "HSE06, relaxed": 3.51}, "of_which_the_images'_correction_in_r²SCAN_eV": 0.08, "to_add_for_a_free_energy_eV": {"for its O, against 0.2 bar of O₂": {"100 °C": -0.39}, "for its H, against 0.05 bar of H₂": {"100 °C": 0.3, "250 °C": 0.42}, "note": "Those two gases can't be in equilibrium together. In H₂, water sets a far lower potential for O, which wasn't calculated."}}, {"charge": "0", "starting_structures": "10, of which 6 gave electrons to the conduction band", "hydrogen_is": "H on metal", "hydrogen": [{"nearest_O_Å": 2.529, "its_metals": "Ga at 1.65 Å (4 O), In at 2.04 Å (5 O)", "Bader_charge_e": -0.48}], "trapped_electrons": {"of_the_highest_filled_level": "Ga with 3 O has 36% (and gains 0.52 e)"}, "from_the_chosen_site_Å": 1.34, "film's_change": {"furthest_move": "O by 0.63 Å", "move_over_0.5_Å": "1 O", "bonds_broken": "1 In–O and 1 Ga–O", "bonds_made": "1 Ga–O"}, "trapped_electrons'_Kohn–Sham_level_eV": {"r²SCAN": -0.23, "HSE06": -0.74, "DD-PBE0": -1.76, "HISS": -1.3, "HSE06, relaxed": -0.84}, "formation_energy_eV": {"r²SCAN": 4.94, "HSE06": 4.78, "DD-PBE0": 4.8, "HISS": 5.0, "HSE06, relaxed": 4.77}}, {"charge": "−1", "starting_structures": "55, of which 29 gave electrons to the conduction band, 4 trapped their charge elsewhere in the film and 6 went to another place or bonding", "hydrogen_is": "H on metal", "hydrogen": [{"nearest_O_Å": 2.501, "its_metals": "Ga at 1.67 Å (4 O), In at 2.08 Å (5 O)", "Bader_charge_e": -0.48}], "trapped_electrons": {"of_the_highest_filled_level": "Ga with 3 O has 30% (and gains 0.90 e), Ga with 4 O has 12% (and gains 0.31 e)", "closest_of_those_metals": "Ga–Ga at 2.81 Å, against 3.50 in the perfect film"}, "from_the_chosen_site_Å": 1.54, "film's_change": {"furthest_move": "O by 0.69 Å", "move_over_0.5_Å": "1 O and 1 Ga", "bonds_broken": "2 In–O and 1 Ga–O", "bonds_made": "1 Ga–O"}, "atoms_within_3.5_Å_xyz": "H 0.00 0.00 0.00; Ga -0.73 1.22 0.86; In 0.31 -1.60 -1.29; O -0.66 0.11 2.41; O 0.39 0.19 -2.51; O -0.70 2.36 -0.79; O 2.27 -0.59 1.24; O 0.65 -2.69 0.45; Ga -1.19 1.19 -2.32; O 0.65 2.38 1.69; Ga -2.78 -0.64 -0.91; Ga 1.99 1.08 1.99; O -1.73 -2.24 -1.09; O 2.63 1.62 -0.09; O -2.53 1.73 1.02; Ga 1.59 -2.12 1.90; In 3.27 -0.27 -0.64; O 2.32 -1.67 -1.85", "H's_wavenumbers_cm⁻¹": [1547, 918, 638], "trapped_electrons'_Kohn–Sham_level_eV": {"r²SCAN": -0.67, "HSE06": -1.29, "DD-PBE0": -2.33, "HISS": -1.87, "HSE06, relaxed": -1.35}, "formation_energy_eV": {"r²SCAN": 5.08, "HSE06": 4.61, "DD-PBE0": 4.16, "HISS": 4.53, "HSE06, relaxed": 4.57}, "of_which_the_images'_correction_in_r²SCAN_eV": 0.11, "to_add_for_a_free_energy_eV": {"for its O, against 0.2 bar of O₂": {"100 °C": -0.39}, "for its H, against 0.05 bar of H₂": {"100 °C": 0.31}, "note": "Those two gases can't be in equilibrium together. In H₂, water sets a far lower potential for O, which wasn't calculated."}}], "level_(+1/−1)_from_the_conduction_edge_eV": {"r²SCAN": 0.82, "HSE06": 0.56, "DD-PBE0": 0.08, "HISS": 0.25, "HSE06, relaxed": 0.53}, "stable_charge_at_the_conduction_edge,_before_any_hop": {"r²SCAN": "+1", "HSE06": "+1", "DD-PBE0": "+1", "HISS": "+1", "HSE06, relaxed": "+1"}, "those_methods_agree_on_it": true, "formation_energy_of_this_site's_vacancy_with_no_H,_before_any_settling_elsewhere,_by_charge_eV": {"+2": {"r²SCAN": 3.86, "HSE06": 4.09, "DD-PBE0": 5.17, "HISS": 5.21, "HSE06, relaxed": 4.12}, "0": {"r²SCAN": 4.0, "HSE06": 3.76, "DD-PBE0": 3.84, "HISS": 4.08, "HSE06, relaxed": 3.76}}, "energy_of_filling_it_from_H₂,_for_each_H,_with_electrons_at_the_conduction_edge_eV": {"from charge 0 to +1": {"r²SCAN": -0.56, "HSE06": -0.28, "DD-PBE0": 0.16, "HISS": -0.04, "HSE06, relaxed": -0.25}, "from charge +2 to +1": {"r²SCAN": -0.41, "HSE06": -0.61, "DD-PBE0": -1.17, "HISS": -1.17, "HSE06, relaxed": -0.61}}, "notes": ["At charge 0, in r²SCAN, the highest filled level lies over the conduction edge or within 0.6 eV of it, so in a larger cell the band may take its electrons."], "note_on_the_runs": "A run of rough relaxations has up to four, with the time of all and the steps of the longest.", "run_times": ["rough r²SCAN relaxations of a search, in our DFT code, 41 runs (180 atoms): 75 to 1,990 s each on 4 vCPUs (AMD EPYC, Intel Xeon).", "relaxations with a learned potential, and not DFT (180 atoms): 7 s on one shared H100.", "r²SCAN relaxation and single point, in our DFT code, 5 runs (180 atoms): 150 to 495 s each on 8 vCPUs (AMD EPYC, Intel Xeon).", "single points in HSE06, DD-PBE0, HISS, with the search for lower states, in our DFT code, 3 runs (180 atoms): 48 to 80 s each on one H100.", "HSE06 relaxation and single point, in our DFT code, 3 runs (180 atoms): 24 to 45 s each on one H100.", "r²SCAN force constants by finite differences, in our DFT code, 3 runs (180 atoms): 173 to 388 s each on 8 vCPUs (AMD EPYC, Intel Xeon).", "the molecule O₂ in each method, in our DFT code (2 atoms): 52 s on one H200.", "the molecule H₂ in each method, in our DFT code (2 atoms): 52 s on one H200.", "rough r²SCAN relaxations of a search, in our DFT code (180 atoms): 7 s on one H200.", "r²SCAN relaxation and single point, in our DFT code (180 atoms): 11 s on one H200.", "single points in HSE06, DD-PBE0, HISS, with the search for lower states, in our DFT code (180 atoms): 41 s on one H200.", "HSE06 relaxation and single point, in our DFT code (180 atoms): 24 s on one H200.", "single points in r²SCAN, HSE06, DD-PBE0, HISS, with the search for lower states, in our DFT code (180 atoms): 135 s on one H200.", "single points in HSE06, with the search for lower states, in our DFT code (180 atoms): 35 s on one H200."]}